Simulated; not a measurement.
{"what": "the Hf 4f and O 1s XPS lines at a defect", "defect": "a vacancy of O", "place": "1.0 Å into the amorphous HfO₂ from interface 1, amorphous InGa₃Zn₂O₈ under amorphous HfO₂", "stack": "amorphous HfO₂ on amorphous InGa₃Zn₂O₈", "series": ["XPS lines: the O vacancy in a stack of amorphous HfO₂ on amorphous InGa₃Zn₂O₈, by its depth at interface 1, amorphous InGa₃Zn₂O₈ under amorphous HfO₂"], "model": "The clean cell has 260 atoms and is 11.0 × 11.0 Å in the plane. It repeats 14 Å of amorphous InGa₃Zn₂O₈ and 12 Å of amorphous HfO₂, with no vacuum. The periodic stack has 14 Å of amorphous InGa₃Zn₂O₈ and 12 Å of amorphous HfO₂, with two abrupt interfaces and no hydrogen. Both glasses were melted and quenched together, with walls to keep their cations from mixing, on the learned potential NEP89, and then annealed on the learned potential PET-MAD, while a restraint kept the layers from polarising along the normal. This one was chosen from 8 that r²SCAN relaxed, by their energies, gaps, built-in fields and odd coordinations. It was quenched as InGaZnO₄, and Ga then replaced half of the In, evenly in depth and on the sites with fewer neighbours. r²SCAN aged it by keeping whichever of 601 local disturbances lowered it, and relaxed its atoms and its period at a fixed area. The glass rearranged on that replacement, with atoms moving by up to 2.3 Å, so a site may have other neighbours than in the InGaZnO₄ stack. It is one model of many possible local structures.", "method": "XPS binding energies by ΔSCF in VASP 6.6.1, with plane waves to 420 eV and PAW potentials, in the screened hybrid HSE06, the meta-GGA r²SCAN and the GGA PBEsol, each self-consistent. A binding energy is the total energy with one core electron taken from one atom, less the ground state's, with the atoms held. The valence electrons relax about the hole. The hole is spherical and has no spin, and the other core electrons are frozen, so there are no multiplets, spin–orbit splittings, satellites or widths. The structures were relaxed beforehand in our DFT code's HSE06. The runs have the one k-point (¼, ¼, ¼). The electron leaves the cell, and the hole's periodic images are removed by this study's own solution of Komsa and Pasquarello's model, with the layers' calculated optical permittivities. That leaves a lone hole at its nearest interface, with the thick layer on each side going on for ever, and with any layer of under 8.5 Å between them as it is. No layer has free carriers. The defect has the lowest form that a search found near its site, from starts that were built by rule or proposed by learned potentials. It's named as it was built, and its bonds show what it became. Only a few of the added and near atoms have a hole. Most near ones were picked for a bond to an added atom or for the largest change of their potential in our DFT code, so they aren't typical. Each charge has the spin that a search for lower electronic states found in our DFT code, and keeps it with the hole. Of the charges that stayed at the defect, those given are up to three that HSE06 has lowest as the Fermi level crosses the upper half of the gap of amorphous InGa₃Zn₂O₈, with the one at its top, and the neutral one of a bare O vacancy. None under −4 was tried, and those over +4 only for some impurities and added protons. The defect's own images are removed by that model too, with static permittivities, and its cell is lined up with the clean stack at the far atoms. The PAW files are Ga_d, Hf_sv_GW, In_d, O and Zn. VASP's warning from BRMIX comes once, as a charged cell's run starts from neutral atoms' densities, and is harmless there. Where mixing didn't settle, a run went on by direct minimisation, and any error from FEXCP is that first try's.", "known_errors": "Against measurements, this study's HSE06 values (r²SCAN's at metals) were off on average by 0.32 eV (28.4%) in 55 shifts of atoms at interfaces or defects (with the right sign in 50 of the 51 of 0.3 eV or more), 0.33 eV (12.1%) in 16 shifts between layers (with the right sign in 16 of the 16 of 0.3 eV or more) and 0.42 eV (42% of a typical shift of 1 eV) in 38 lines counted from another element's or from a metal's Fermi level. Our marks are 25% with nine right signs in ten for each of the first two groups, and 0.5 eV for the third. By those, the first misses. Without GeO₂'s values, whose miss led us to change Ge's PAW file, the first group was 0.29 eV (26.6%) off, and the first misses. 49 more measured values have no calculated one. A measured peak's assignment to a bonding is itself often inferred, and some were measured on another shell, as Ga's and Ge's 3d. Of the shifts in the first two groups, O's 12 were 0.50 eV (32.1%) off. As a test of the frozen core, HSE06's shifts between gas molecules were set against all-electron ΔSCF in PySCF: Hf 4f was, on average over 3 shifts, 0.29 eV (21%) too large; O 1s was, on average over 15 shifts, 0.02 eV (1%) off. In r²SCAN, a cell of twice the area moved six shifts in three clean stacks by up to 0.04 eV (4% of a shift of 1 eV), and a 4 × 4 mesh of k-points by up to 0.01. A shift between two layers includes this model's interface dipole. Its error can only be judged from the band offsets, which have the functional's own error too. Over this study's defects the size checks average 0.02, 0.03 and 0.07 eV at charges 0, ±1 and ±2 (about 9, 3 and 6% of the initial-state changes), though far-reaching forms have none. At ±3 and ±4, where few have one, the correction for the defect's images averages 0.4 eV (25%). No higher charge has one, so those are the least sure. ", "notes": ["With the defect in charge +2, 16 bonds beyond the defect's own atoms have formed or broken, so the changes include a rearrangement of the stack.", "No value is given where the far atoms' levels don't move as a lone hole would move them, so that its images can't be removed. That is so in PBEsol for Hf173 in charge 0, O136 in charge 0 and O229 in charge 0."], "conventions": "A shift is positive where the binding energy is higher, and counts from a layer's mean line in the clean stack: Hf 4f and O 1s from that of the amorphous HfO₂ and O 1s from that of the amorphous InGa₃Zn₂O₈. A mean line is that of the layer's regular inner atoms, with their mean initial state and the mean screening of up to three of them. A shift's initial-state part is that of the core's Kohn–Sham level in the ground state, and its final-state part is the rest, which comes from how the hole is screened. Where both layers have an element, each atom's shift counts from the layer in which it lies. No shift between the two layers is given, since this model's interface dipole is probably far from a real stack's. Each binding energy is calculated as a difference from the same line in a gas, and put on an absolute scale by the measured O 1s at 539.9 eV in H₂O (as given in Huang, J. Chem. Theory Comput., 20, 7990, 2024). A shift uses no measured value. The valence edge of amorphous InGa₃Zn₂O₈ is its bulk's, at the layer's middle in the clean stack, in each functional's own bands, and a crystal's includes spin–orbit coupling. Its distance from this cell's last filled level is our DFT code's, with r²SCAN's for PBEsol. A measurement from the Fermi level is higher by that level's height over the edge. An IAO charge is an atom's charge in our DFT code's intrinsic atomic orbitals, in HSE06, without the hole. Atoms keep their numbers in the clean stack. A depth counts from the plane that divides two layers, which an interface's own atoms can lie on either side of. Interface 1 is amorphous InGa₃Zn₂O₈ under amorphous HfO₂. Interface 2 is amorphous InGa₃Zn₂O₈ over amorphous HfO₂. Added atoms follow the last. A change is an atom's binding energy with the defect, less its own in the clean stack. Places in Å count from the defect's centre, with z across the layers. A size check is what a cell of twice the area, relaxed again, would add to a line's initial-state part, going by the potential at that atom in our DFT code's HSE06. The values don't include it.", "mean_lines_of_the_clean_stack": [{"line": "O 1s", "layer": "amorphous InGa₃Zn₂O₈", "inner_atoms": 45, "of_which_a_hole_counts_in_the_mean": 3, "shift_eV": "the zero", "O 1s binding energy from the valence edge of amorphous InGa₃Zn₂O₈, eV": {"HSE06": 528.02, "r²SCAN": 528.84, "PBEsol": 529.15}, "standard_deviation_of_their_initial_state_shifts_in_PBEsol_eV": 0.37, "slope_of_the_layer's_initial_state_shifts_along_z_in_PBEsol_eV_per_nm": 0.4, "part of the line that is screening by the other layers, in the continuum model, eV": -0.01}, {"line": "Hf 4f", "layer": "amorphous HfO₂", "inner_atoms": 20, "of_which_a_hole_counts_in_the_mean": 3, "shift_eV": "the zero", "Hf 4f binding energy on a scale that puts the mean O 1s line of the amorphous HfO₂ at 531 eV, less that of gaseous HfF₄ from the vacuum, eV": {"HSE06": -7.89, "r²SCAN": -7.83, "PBEsol": -7.97}, "standard_deviation_of_their_initial_state_shifts_in_PBEsol_eV": 0.17, "slope_of_the_layer's_initial_state_shifts_along_z_in_PBEsol_eV_per_nm": 0.06, "part of the line that is screening by the other layers, in the continuum model, eV": 0.01}, {"line": "O 1s", "layer": "amorphous HfO₂", "inner_atoms": 43, "of_which_a_hole_counts_in_the_mean": 3, "shift_eV": "the zero", "standard_deviation_of_their_initial_state_shifts_in_PBEsol_eV": 0.21, "slope_of_the_layer's_initial_state_shifts_along_z_in_PBEsol_eV_per_nm": 0.06, "part of the line that is screening by the other layers, in the continuum model, eV": 0.01}], "the_same_atoms_in_the_clean_stack": [{"atom": "Hf173", "place": "2.5 Å into the amorphous HfO₂ from interface 1", "bonds_angstrom": {"O136": 2.003, "O139": 2.023, "O210": 2.077, "O229": 2.214, "O89": 2.23, "O243": 2.272}, "iao_charge": 1.55, "Hf 4f shift, eV": {"HSE06": 0.14, "r²SCAN": 0.11, "PBEsol": 0.09}, "parts_of_PBEsol's_shift_eV": {"initial_state": 0.12, "final_state": -0.03}}, {"atom": "O85", "place": "0.3 Å into the amorphous InGa₃Zn₂O₈ from interface 1", "bonds_angstrom": {"Ga21": 1.812, "Zn41": 1.922, "Zn57": 1.926}, "bond_angles_degrees": [98, 124, 134], "iao_charge": -1.11, "O 1s shift, eV": {"HSE06": -1.03, "r²SCAN": -0.95, "PBEsol": -0.85}, "parts_of_PBEsol's_shift_eV": {"initial_state": -0.86, "final_state": 0.01}}, {"atom": "O136", "place": "1.9 Å into the amorphous HfO₂ from interface 1", "bonds_angstrom": {"Zn55": 1.939, "Hf173": 2.003, "Hf171": 2.154}, "bond_angles_degrees": [105, 111, 143], "iao_charge": -0.93, "O 1s shift, eV": {"HSE06": -0.07, "r²SCAN": -0.04, "PBEsol": -0.06}, "parts_of_PBEsol's_shift_eV": {"initial_state": 0.0, "final_state": -0.06}}, {"atom": "O229", "place": "1.6 Å into the amorphous HfO₂ from interface 1", "bonds_angstrom": {"Hf146": 2.108, "Hf161": 2.114, "Hf173": 2.214}, "bond_angles_degrees": [107, 109, 140], "iao_charge": -0.82, "O 1s shift, eV": {"HSE06": -0.06, "r²SCAN": -0.07, "PBEsol": -0.1}, "parts_of_PBEsol's_shift_eV": {"initial_state": -0.02, "final_state": -0.08}}], "with_the_defect": [{"charge": "+2", "net_spin_moment_mu_B": 0, "Fermi levels at which our DFT code's HSE06 has it lowest of the charges that stayed at the defect, in eV over the valence edge of amorphous InGa₃Zn₂O₈ where that layer comes nearest, in a gap of 2.86 eV": [0.0, 2.86], "place": "1.1 Å into the amorphous HfO₂ from interface 1", "new_bonds_angstrom": {"Zn49–O215": 2.2, "Zn51–O113": 2.02, "Zn51–O137": 2.02, "Zn52–O124": 2.06, "O64–Hf173": 2.01, "O76–Hf161": 2.2, "O85–Hf161": 2.02, "O89–Hf174": 2.23, "O136–Hf147": 2.58, "O139–Hf174": 2.07, "Hf173–O214": 2.38, "Hf173–O246": 2.44}, "broken_bonds_angstrom": {"In23–O113": 2.86, "Ga29–O251": 2.79, "Zn49–O98": 2.95, "Zn51–O196": 4.02, "Zn51–O209": 4.24, "Zn59–O121": 2.96, "O64–Hf180": 3.14, "O89–Hf173": 3.01, "O109–Hf147": 3.25, "O114–Hf161": 3.74, "O137–Hf161": 3.87, "O139–Hf180": 3.59, "Hf156–O246": 3.56, "Hf159–O214": 2.99}, "atoms_with_a_hole": [{"atom": "Hf173", "which": "3.0 Å from the defect's centre", "place": "3.1 Å into the amorphous HfO₂ from interface 1", "bonds_angstrom": {"O136": 1.996, "O64": 2.009, "O139": 2.036, "O229": 2.296, "O243": 2.309, "O214": 2.382, "O246": 2.442}, "iao_charge": 1.54, "Hf 4f shift, eV": {"HSE06": 0.68, "r²SCAN": 0.62, "PBEsol": 0.55}, "parts_of_PBEsol's_shift_eV": {"initial_state": 0.6, "final_state": -0.05}, "change_eV": {"HSE06": 0.53, "r²SCAN": 0.51, "PBEsol": 0.46}, "parts_of_PBEsol's_change_eV": {"initial_state": 0.49, "final_state": -0.03}}, {"atom": "O85", "which": "5.0 Å from the defect's centre", "place": "0.3 Å into the amorphous InGa₃Zn₂O₈ from interface 1", "bonds_angstrom": {"Ga21": 1.958, "Hf161": 2.018, "Zn41": 2.108, "Zn57": 2.142}, "iao_charge": -0.94, "O 1s shift, eV": {"HSE06": 0.63, "r²SCAN": 0.59, "PBEsol": 0.57}, "parts_of_PBEsol's_shift_eV": {"initial_state": 0.67, "final_state": -0.1}, "change_eV": {"HSE06": 1.65, "r²SCAN": 1.54, "PBEsol": 1.42}, "parts_of_PBEsol's_change_eV": {"initial_state": 1.53, "final_state": -0.11}}, {"atom": "O136", "which": "3.6 Å from the defect's centre", "place": "1.6 Å into the amorphous HfO₂ from interface 1", "bonds_angstrom": {"Zn55": 1.968, "Hf173": 1.996, "Hf171": 2.203, "Hf147": 2.581}, "iao_charge": -0.91, "O 1s shift, eV": {"HSE06": 0.63, "r²SCAN": 0.6, "PBEsol": 0.55}, "parts_of_PBEsol's_shift_eV": {"initial_state": 0.6, "final_state": -0.05}, "change_eV": {"HSE06": 0.7, "r²SCAN": 0.65, "PBEsol": 0.6}, "parts_of_PBEsol's_change_eV": {"initial_state": 0.6, "final_state": 0.0}}, {"atom": "O229", "which": "2.6 Å from the defect's centre", "place": "1.7 Å into the amorphous HfO₂ from interface 1", "bonds_angstrom": {"Hf161": 2.048, "Hf146": 2.137, "Hf173": 2.296}, "bond_angles_degrees": [96, 109, 155], "iao_charge": -0.82, "O 1s shift, eV": {"HSE06": 0.63, "r²SCAN": 0.57, "PBEsol": 0.48}, "parts_of_PBEsol's_shift_eV": {"initial_state": 0.6, "final_state": -0.12}, "change_eV": {"HSE06": 0.68, "r²SCAN": 0.64, "PBEsol": 0.58}, "parts_of_PBEsol's_change_eV": {"initial_state": 0.61, "final_state": -0.03}}], "near_atoms_angstrom": {"O257": [0.24, 1.29, -0.98], "Hf174": [-0.63, 1.63, 0.94], "O139": [-0.27, -0.1, 2.01], "O229": [0.02, -2.54, 0.61], "Zn51": [2.15, 1.06, -1.19], "O137": [2.84, 0.47, 0.62], "O89": [-2.72, 0.87, 0.82], "Hf173": [-1.58, -1.66, 2.0], "Hf161": [1.18, -2.6, -1.07], "Ga11": [-0.76, 2.63, -1.81], "O117": [1.1, 2.91, 1.23], "O63": [-2.68, -0.91, -1.81], "O72": [2.86, -1.96, -0.29], "O130": [-1.53, 3.15, -0.17], "O136": [-2.89, -2.04, 0.54], "Zn55": [-2.21, -2.72, -1.17], "O201": [-0.83, 2.32, 2.8], "O85": [1.89, -4.46, -1.39]}, "PBEsol's initial-state changes of the near atoms' lines, with no hole, eV": {"O257 1s": 0.57, "Hf174 4f": 0.43, "O139 1s": 0.73, "O229 1s": 0.61, "Zn51 2p": 0.01, "O137 1s": -0.26, "O89 1s": 0.32, "Hf173 4f": 0.49, "Hf161 4f": 0.07, "Ga11 2p": 0.39, "O117 1s": -0.14, "O63 1s": 0.13, "O72 1s": 0.1, "O130 1s": -0.12, "O136 1s": 0.6, "Zn55 2p": 0.55, "O201 1s": 0.18}}, {"charge": "0", "net_spin_moment_mu_B": 0, "Fermi levels at which our DFT code's HSE06 has it lowest of the charges that stayed at the defect, in eV over the valence edge of amorphous InGa₃Zn₂O₈ where that layer comes nearest, in a gap of 2.86 eV": "none", "place": "1.1 Å into the amorphous HfO₂ from interface 1", "atoms_with_a_hole": [{"atom": "Hf173", "which": "2.1 Å from the defect's centre", "place": "2.5 Å into the amorphous HfO₂ from interface 1", "bonds_angstrom": {"O139": 2.011, "O136": 2.021, "O229": 2.168, "O89": 2.218, "O243": 2.282, "Hf174": 3.257}, "iao_charge": 1.22, "Hf 4f shift, eV": {"HSE06": -0.72, "r²SCAN": -0.72}, "change_eV": {"HSE06": -0.87, "r²SCAN": -0.83}, "size_check_eV": -0.01}, {"atom": "O85", "which": "5.3 Å from the defect's centre", "place": "0.3 Å into the amorphous InGa₃Zn₂O₈ from interface 1", "bonds_angstrom": {"Ga21": 1.813, "Zn41": 1.923, "Zn57": 1.927}, "bond_angles_degrees": [98, 124, 133], "iao_charge": -1.12, "O 1s shift, eV": {"HSE06": -1.02, "r²SCAN": -0.93, "PBEsol": -0.81}, "parts_of_PBEsol's_shift_eV": {"initial_state": -0.79, "final_state": -0.02}, "change_eV": {"HSE06": 0.01, "r²SCAN": 0.02, "PBEsol": 0.04}, "parts_of_PBEsol's_change_eV": {"initial_state": 0.07, "final_state": -0.03}, "size_check_eV": 0.0}, {"atom": "O136", "which": "3.5 Å from the defect's centre", "place": "1.9 Å into the amorphous HfO₂ from interface 1", "bonds_angstrom": {"Zn55": 1.932, "Hf173": 2.021, "Hf171": 2.152}, "bond_angles_degrees": [105, 112, 143], "iao_charge": -0.93, "O 1s shift, eV": {"HSE06": -0.17, "r²SCAN": -0.14}, "change_eV": {"HSE06": -0.11, "r²SCAN": -0.1}, "size_check_eV": -0.02}, {"atom": "O229", "which": "2.4 Å from the defect's centre", "place": "1.6 Å into the amorphous HfO₂ from interface 1", "bonds_angstrom": {"Hf161": 2.085, "Hf173": 2.168, "Hf146": 2.209}, "bond_angles_degrees": [108, 112, 136], "iao_charge": -0.81, "O 1s shift, eV": {"HSE06": 0.03, "r²SCAN": 0.03}, "change_eV": {"HSE06": 0.09, "r²SCAN": 0.1}, "size_check_eV": -0.01}], "near_atoms_angstrom": {"Hf174": [-0.05, 1.9, 0.37], "Hf173": [-1.13, -0.99, 1.4], "Hf161": [1.71, -1.22, -0.66], "O229": [0.37, -2.29, 0.52], "O257": [0.4, 1.86, -1.69], "O137": [2.74, 0.12, 0.6], "O89": [-2.68, 0.48, 0.78], "O139": [0.19, -0.82, 2.91], "O201": [-0.35, 1.93, 2.35], "O117": [1.55, 2.98, 0.87], "O114": [2.67, 0.07, -2.24], "O136": [-2.45, -2.39, 0.78], "O130": [-1.45, 3.19, -0.32], "O63": [-2.89, -1.06, -1.79], "Zn55": [-2.23, -2.79, -1.09], "Zn51": [1.51, 1.43, -3.14], "Ga11": [-1.0, 2.96, -2.15], "O85": [1.87, -4.75, -1.35]}, "PBEsol's initial-state changes of the near atoms' lines, with no hole, eV": {"Hf174 4f": 0.26, "Hf173 4f": -0.03, "Hf161 4f": 0.16, "O229 1s": 0.41, "O257 1s": 0.37, "O137 1s": 0.28, "O89 1s": 0.23, "O139 1s": 0.16, "O201 1s": 0.18, "O117 1s": 0.15, "O114 1s": 0.09, "O136 1s": 0.13, "O130 1s": 0.15, "O63 1s": 0.07, "Zn55 2p": 0.1, "Zn51 2p": 0.13, "Ga11 2p": 0.13}}], "agreement_of_the_functionals_on_the_changes": {"margin": 0.1, "all methods": {"on_each_atom's_sign": {"agree": 5, "disagree": 0, "too_close_to_tell": 3}, "on_each_pair's_order": {"agree": 26, "disagree": 0, "too_close_to_tell": 2}}, "r²SCAN against HSE06": {"on_each_atom's_sign": {"agree": 5, "disagree": 0, "too_close_to_tell": 3}, "on_each_pair's_order": {"agree": 26, "disagree": 0, "too_close_to_tell": 2}, "mean_difference": -0.0187, "mean_absolute_difference_as_percent_of_the_mean_size": 6.2, "mean_absolute_difference_in_changes_between_atoms_as_percent_of_their_mean_size": 6.3}, "PBEsol against HSE06": {"on_each_atom's_sign": {"agree": 4, "disagree": 0, "too_close_to_tell": 1}, "on_each_pair's_order": {"agree": 9, "disagree": 0, "too_close_to_tell": 1}, "mean_difference": -0.094, "mean_absolute_difference_as_percent_of_the_mean_size": 14.8, "mean_absolute_difference_in_changes_between_atoms_as_percent_of_their_mean_size": 15.9}}, "median minutes for one hole on 32 CPUs, with each functional starting from the last one's orbitals": {"PBEsol": 8.8, "r²SCAN": 8.8, "HSE06": 98.3}, "run_times": ["single points of the ground state in VASP, in PBEsol, then r²SCAN, then HSE06, 3 runs (259 to 260 atoms): 4,382 to 9,254 s each on 32 vCPUs (AMD EPYC).", "single points with a core hole in VASP, in PBEsol, then r²SCAN, then HSE06, 21 runs (259 to 260 atoms): 5,645 to 9,858 s each on 32 vCPUs (AMD EPYC, Intel Xeon)."]}